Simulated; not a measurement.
{"formula": "K2In2GeO6", "space_group": "C2/m", "property": "electric field gradients and quadrupole couplings", "method": {"name": "r²SCAN", "program": "dft", "known_error": "In our tests on 74 crystals, 83 quadrupole couplings of various elements lay typically 10% from the measured ones, and within 25% four times in five, though small ones can be far off."}, "notes": ["The gradients are for atoms at rest. Vzz is the tensor's principal value of largest size. A coupling is the size of eQVzz/h, for the isotope's tabulated quadrupole moment Q (Stone, IAEA, INDC(NDS)-0833, 2021). A site's number counts its element's sites in the structure's order.", "Spin–orbit coupling is left out, which can move the gradients at and beside In. In our tests it moved some heavy elements' by next to nothing, and Bi's in Bi₂Se₃ by over half.", "The remaining notes are on the crystal's structure and ground state.", "The gap in r²SCAN is typically 20 to 30% too narrow, by our tests."], "values": {"sites": {"K": {"Vzz_1e21_V_per_m2": -4.9, "asymmetry": 0.12, "isotope": "39K", "quadrupole_coupling_size_MHz": 7.14, "highest_NQR_line_MHz": 3.58}, "In": {"Vzz_1e21_V_per_m2": 8.4, "asymmetry": 0.04, "Vzz_axis": "at 63° to its shortest bond (to O)", "isotope": "115In", "quadrupole_coupling_size_MHz": 157, "highest_NQR_line_MHz": 26.1}, "Ge": {"Vzz_1e21_V_per_m2": 2.4, "asymmetry": 0.46, "isotope": "73Ge", "quadrupole_coupling_size_MHz": 11.4, "highest_NQR_line_MHz": 1.86}, "O1": {"Vzz_1e21_V_per_m2": 5.3, "asymmetry": 0.52, "isotope": "17O", "quadrupole_coupling_size_MHz": 3.28, "highest_NQR_line_MHz": 0.939}, "O2": {"Vzz_1e21_V_per_m2": 5.11, "asymmetry": 0.69, "isotope": "17O", "quadrupole_coupling_size_MHz": 3.17, "highest_NQR_line_MHz": 0.882}}}, "structure": {"cell": {"a": 5.472, "b": 9.385, "c": 6.501, "beta": 106.6}, "sites": [["K", "4g", 0, 0.1694, 0], ["In", "4h", 0, 0.3346, 0.5], ["Ge", "2c", 0, 0, 0.5], ["O", "4i", 0.238, 0, 0.3305], ["O", "8j", 0.207, 0.151, 0.6712]], "relaxed_in": "r²SCAN", "starting_structure": "a calculated one from the Alexandria database"}, "ground_state": {"method": "r²SCAN", "program": "dft", "energy_above_hull_meV_per_atom": 65, "magnetic_order": "none"}, "notes_on_the_results": {"notes": ["By Löwdin's projections, In's p orbital along the axis of Vzz holds 0.41 electrons, and the two across it 0.41 each on average. These counts move charge from anions to cations, so they compare only between sites with like neighbours, and to about 0.03 electron. In our tests an imbalance of under 0.2 electron followed the gradient poorly."]}, "run_times": {"this_property": ["r²SCAN single point with electric field gradients (11 atoms, 245 k-points): 7 s on 4 vCPUs (AMD EPYC).", "r²SCAN single point (11 atoms, 245 k-points): 9 s on 4 vCPUs (AMD EPYC).", "Together these used 64 vCPU-seconds."]}}